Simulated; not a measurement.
{"series": "The ions of M(PF3)2, in the gas", "what_changes": "the central atom, M", "about": "These values are gathered from the members' own records, and the series may have further members that aren't given here. A pair of members is compared in the methods that have both. The methods disagree on it if two put it in opposite orders, each by more than any stated margin, and it's otherwise too close to tell if one is within that margin. Signs are counted likewise. A percentage is null where the mean size is within the margin. Agreement between methods doesn't show that they're right.", "quantities": [{"quantity": "the vertical ionisation energy, in eV", "methods_and_checks": ["Single points in PySCF, in a triple-zeta basis with diffuse functions (quadruple zeta for CCSD(T)), on ωB97X-D3(BJ) structures, with a shared spin–orbit shift and, unless the value is vertical, zero-point energy. A member may never have been made. The check that follows covers only the members that are marked as within it. On 24 measured vertical ionisation energies of transition metals' compounds (d⁰ and d¹⁰ halides and oxides, metallocenes and two carbonyls), ωB97M-V is off by a mean of 0.22 eV (2.3%), which passes the limit of 5% that was set beforehand, as do its trends."], "members": [{"member": "Cr(PF3)2", "note": "In the reference determinant of B2GP-PLYP-D3(BJ), Cr(PF3)2 is a mixture of spins (⟨S²⟩ is 6.56, against 6.00 for a pure quintet), which makes B2GP-PLYP-D3(BJ) less sure.", "ωB97M-V": 6.7, "PBE0-D3(BJ)": 6.82, "r²SCAN-D4": 6.93, "B2GP-PLYP-D3(BJ)": 6.67}, {"member": "Mo(PF3)2", "note": "The singlet of Mo(PF3)2 lies too close to its triplet to be sure of its spin.", "ωB97M-V": 7.56, "PBE0-D3(BJ)": 7.62, "r²SCAN-D4": 7.63, "B2GP-PLYP-D3(BJ)": 7.84}, {"member": "W(PF3)2", "ωB97M-V": 7.63, "PBE0-D3(BJ)": 7.69, "r²SCAN-D4": 7.68, "B2GP-PLYP-D3(BJ)": 7.88}, {"member": "Fe(PF3)2", "note": "In the reference determinant of B2GP-PLYP-D3(BJ), Fe(PF3)2 is a mixture of spins (⟨S²⟩ is 2.62, against 2.00 for a pure triplet), which makes B2GP-PLYP-D3(BJ) less sure.", "ωB97M-V": 7.38, "PBE0-D3(BJ)": 7.44, "r²SCAN-D4": 7.77, "B2GP-PLYP-D3(BJ)": 7.42}, {"member": "Ru(PF3)2", "note": "The methods disagree on the spin of Ru(PF3)2: the singlet is lower in r²SCAN-D4 and B2GP-PLYP-D3(BJ), by up to 0.31 eV. The relaxed Ru(PF3)2 is taken as the triplet in every method.", "ωB97M-V": 7.7, "PBE0-D3(BJ)": 7.79, "r²SCAN-D4": 7.74, "B2GP-PLYP-D3(BJ)": 7.89}, {"member": "Co(PF3)2", "note": "The double hybrid lies 0.60 eV outside the other functionals' range for this value. Either side may be wrong, as where one determinant describes a species badly. In the reference determinant of B2GP-PLYP-D3(BJ), Co(PF3)2 is a mixture of spins (⟨S²⟩ is 1.59, against 0.75 for a pure doublet), which makes B2GP-PLYP-D3(BJ) less sure. Its own record has more doubts.", "ωB97M-V": 7.39, "PBE0-D3(BJ)": 7.39, "r²SCAN-D4": 7.64, "B2GP-PLYP-D3(BJ)": 6.78}, {"member": "Rh(PF3)2", "note": "In ωB97M-V, Rh(PF3)2⁺ at the neutral's structure is a mixture of spins (⟨S²⟩ is 0.19, against 0.00 for a pure singlet), and no energy is corrected for that.", "ωB97M-V": 8.14, "PBE0-D3(BJ)": 8.19, "r²SCAN-D4": 8.13, "B2GP-PLYP-D3(BJ)": 8.44}, {"member": "Ir(PF3)2", "note": "In the reference determinant of B2GP-PLYP-D3(BJ), Ir(PF3)2⁺ at the neutral's structure is a mixture of spins (⟨S²⟩ is 0.20, against 0.00 for a pure singlet), which makes B2GP-PLYP-D3(BJ) less sure.", "ωB97M-V": 8.17, "PBE0-D3(BJ)": 8.23, "r²SCAN-D4": 8.18, "B2GP-PLYP-D3(BJ)": 8.35}, {"member": "Ni(PF3)2", "note": "The double hybrid lies 1.01 eV outside the other functionals' range for this value. Either side may be wrong, as where one determinant describes a species badly.", "ωB97M-V": 8.1, "PBE0-D3(BJ)": 8.09, "r²SCAN-D4": 8.5, "B2GP-PLYP-D3(BJ)": 9.52}, {"member": "Pd(PF3)2", "ωB97M-V": 9.2, "PBE0-D3(BJ)": 9.2, "r²SCAN-D4": 9.23, "B2GP-PLYP-D3(BJ)": 9.51}, {"member": "Pt(PF3)2", "ωB97M-V": 9.08, "PBE0-D3(BJ)": 9.19, "r²SCAN-D4": 9.25, "B2GP-PLYP-D3(BJ)": 9.45}], "agreement": {"margin": 0.05, "all methods": {"on_each_member's_sign": {"agree": 11, "disagree": 0}, "on_each_pair's_order": {"agree": 40, "disagree": 5, "too_close_to_tell": 10}}, "PBE0-D3(BJ) against ωB97M-V": {"on_each_member's_sign": {"agree": 11, "disagree": 0}, "on_each_pair's_order": {"agree": 51, "disagree": 0, "too_close_to_tell": 4}, "mean_difference": 0.0545, "mean_absolute_difference_as_percent_of_the_mean_size": 0.7, "mean_absolute_difference_in_changes_between_members_as_percent_of_their_mean_size": 5.9}, "r²SCAN-D4 against ωB97M-V": {"on_each_member's_sign": {"agree": 11, "disagree": 0}, "on_each_pair's_order": {"agree": 44, "disagree": 3, "too_close_to_tell": 8}, "mean_difference": 0.148, "mean_absolute_difference_as_percent_of_the_mean_size": 1.9, "mean_absolute_difference_in_changes_between_members_as_percent_of_their_mean_size": 20.3}, "B2GP-PLYP-D3(BJ) against ωB97M-V": {"on_each_member's_sign": {"agree": 11, "disagree": 0}, "on_each_pair's_order": {"agree": 46, "disagree": 2, "too_close_to_tell": 7}, "mean_difference": 0.245, "mean_absolute_difference_as_percent_of_the_mean_size": 4.6, "mean_absolute_difference_in_changes_between_members_as_percent_of_their_mean_size": 55.4}}}, {"quantity": "the adiabatic ionisation energy, in eV", "methods_and_checks": ["Single points in PySCF, in a triple-zeta basis with diffuse functions (quadruple zeta for CCSD(T)), on ωB97X-D3(BJ) structures, with a shared spin–orbit shift and, unless the value is vertical, zero-point energy. A member may never have been made. Each ion has the lowest form that any start reached. Other isomers weren't searched for, and may lie lower. The check that follows covers only the members that are marked as within it. On 23 measured adiabatic ionisation energies of transition metals' compounds (small oxides, carbonyls, Cp compounds and three monofluorides), ωB97M-V is off by a mean of 0.22 eV (2.9%), which passes the limit of 5% that was set beforehand, as do its trends."], "members": [{"member": "Cr(PF3)2", "note": "In the reference determinant of B2GP-PLYP-D3(BJ), Cr(PF3)2 is a mixture of spins (⟨S²⟩ is 6.56, against 6.00 for a pure quintet), which makes B2GP-PLYP-D3(BJ) less sure.", "ωB97M-V": 5.46, "PBE0-D3(BJ)": 5.52, "r²SCAN-D4": 5.77, "B2GP-PLYP-D3(BJ)": 5.26}, {"member": "Mo(PF3)2", "note": "The singlet of Mo(PF3)2 lies too close to its triplet to be sure of its spin. The quartet of Mo(PF3)2⁺ lies too close to its sextet to be sure of its spin.", "ωB97M-V": 6.66, "PBE0-D3(BJ)": 6.74, "r²SCAN-D4": 6.89, "B2GP-PLYP-D3(BJ)": 6.94}, {"member": "W(PF3)2", "note": "The sextet of W(PF3)2⁺ lies too close to its quartet to be sure of its spin.", "ωB97M-V": 7.01, "PBE0-D3(BJ)": 7.08, "r²SCAN-D4": 7.14, "B2GP-PLYP-D3(BJ)": 7.25}, {"member": "Fe(PF3)2", "note": "In the reference determinant of B2GP-PLYP-D3(BJ), Fe(PF3)2 is a mixture of spins (⟨S²⟩ is 2.62, against 2.00 for a pure triplet), which makes B2GP-PLYP-D3(BJ) less sure.", "ωB97M-V": 6.12, "PBE0-D3(BJ)": 6.17, "r²SCAN-D4": 6.71, "B2GP-PLYP-D3(BJ)": 6.11}, {"member": "Ru(PF3)2", "note": "The methods disagree on the spin of Ru(PF3)2: the singlet is lower in r²SCAN-D4 and B2GP-PLYP-D3(BJ), by up to 0.31 eV. The relaxed Ru(PF3)2 is taken as the triplet in every method.", "ωB97M-V": 7.13, "PBE0-D3(BJ)": 7.17, "r²SCAN-D4": 7.17, "B2GP-PLYP-D3(BJ)": 7.22}, {"member": "Co(PF3)2", "note": "The double hybrid lies 0.61 eV outside the other functionals' range for this value. Either side may be wrong, as where one determinant describes a species badly. In the reference determinant of B2GP-PLYP-D3(BJ), Co(PF3)2 is a mixture of spins (⟨S²⟩ is 1.59, against 0.75 for a pure doublet), which makes B2GP-PLYP-D3(BJ) less sure. Its own record has more doubts.", "ωB97M-V": 6.48, "PBE0-D3(BJ)": 6.49, "r²SCAN-D4": 6.9, "B2GP-PLYP-D3(BJ)": 5.87}, {"member": "Rh(PF3)2", "ωB97M-V": 7.5, "PBE0-D3(BJ)": 7.52, "r²SCAN-D4": 7.49, "B2GP-PLYP-D3(BJ)": 7.56}, {"member": "Ir(PF3)2", "ωB97M-V": 7.51, "PBE0-D3(BJ)": 7.55, "r²SCAN-D4": 7.54, "B2GP-PLYP-D3(BJ)": 7.56}, {"member": "Ni(PF3)2", "note": "The double hybrid lies 0.80 eV outside the other functionals' range for this value. Either side may be wrong, as where one determinant describes a species badly.", "ωB97M-V": 7.18, "PBE0-D3(BJ)": 7.21, "r²SCAN-D4": 7.85, "B2GP-PLYP-D3(BJ)": 8.65}, {"member": "Pd(PF3)2", "ωB97M-V": 8.34, "PBE0-D3(BJ)": 8.36, "r²SCAN-D4": 8.51, "B2GP-PLYP-D3(BJ)": 8.63}, {"member": "Pt(PF3)2", "ωB97M-V": 8.39, "PBE0-D3(BJ)": 8.52, "r²SCAN-D4": 8.71, "B2GP-PLYP-D3(BJ)": 8.75}], "agreement": {"margin": 0.05, "all methods": {"on_each_member's_sign": {"agree": 11, "disagree": 0}, "on_each_pair's_order": {"agree": 46, "disagree": 3, "too_close_to_tell": 6}}, "PBE0-D3(BJ) against ωB97M-V": {"on_each_member's_sign": {"agree": 11, "disagree": 0}, "on_each_pair's_order": {"agree": 52, "disagree": 0, "too_close_to_tell": 3}, "mean_difference": 0.05, "mean_absolute_difference_as_percent_of_the_mean_size": 0.7, "mean_absolute_difference_in_changes_between_members_as_percent_of_their_mean_size": 3.7}, "r²SCAN-D4 against ωB97M-V": {"on_each_member's_sign": {"agree": 11, "disagree": 0}, "on_each_pair's_order": {"agree": 48, "disagree": 2, "too_close_to_tell": 5}, "mean_difference": 0.264, "mean_absolute_difference_as_percent_of_the_mean_size": 3.8, "mean_absolute_difference_in_changes_between_members_as_percent_of_their_mean_size": 25.6}, "B2GP-PLYP-D3(BJ) against ωB97M-V": {"on_each_member's_sign": {"agree": 11, "disagree": 0}, "on_each_pair's_order": {"agree": 47, "disagree": 3, "too_close_to_tell": 5}, "mean_difference": 0.184, "mean_absolute_difference_as_percent_of_the_mean_size": 4.7, "mean_absolute_difference_in_changes_between_members_as_percent_of_their_mean_size": 49.8}}}, {"quantity": "the adiabatic electron affinity, in eV", "methods_and_checks": ["Single points in PySCF, in a triple-zeta basis with diffuse functions (quadruple zeta for CCSD(T)), on ωB97X-D3(BJ) structures, with a shared spin–orbit shift and, unless the value is vertical, zero-point energy. A member may never have been made. Each ion has the lowest form that any start reached. Other isomers weren't searched for, and may lie lower. The check that follows covers only the members that are marked as within it. On 36 measured adiabatic electron affinities of transition metals' compounds (mostly oxides and carbonyls, with only two halides), ωB97M-V is off by a mean of 0.20 eV (9.8%), which passes the limit of 12% that was set beforehand, as do its trends."], "members": [{"member": "Cr(PF3)2", "note": "In the reference determinant of B2GP-PLYP-D3(BJ), Cr(PF3)2 is a mixture of spins (⟨S²⟩ is 6.56, against 6.00 for a pure quintet), which makes B2GP-PLYP-D3(BJ) less sure.", "ωB97M-V": 1.33, "PBE0-D3(BJ)": 1.5, "r²SCAN-D4": 1.64, "B2GP-PLYP-D3(BJ)": 1.42}, {"member": "Mo(PF3)2", "note": "The singlet of Mo(PF3)2 lies too close to its triplet to be sure of its spin.", "ωB97M-V": 1.65, "PBE0-D3(BJ)": 1.78, "r²SCAN-D4": 1.87, "B2GP-PLYP-D3(BJ)": 1.89}, {"member": "W(PF3)2", "ωB97M-V": 1.97, "PBE0-D3(BJ)": 2.07, "r²SCAN-D4": 2.12, "B2GP-PLYP-D3(BJ)": 2.15}, {"member": "Fe(PF3)2", "note": "In the reference determinant of B2GP-PLYP-D3(BJ), Fe(PF3)2 is a mixture of spins (⟨S²⟩ is 2.62, against 2.00 for a pure triplet), which makes B2GP-PLYP-D3(BJ) less sure. In the reference determinant of B2GP-PLYP-D3(BJ), Fe(PF3)2⁻ is a mixture of spins (⟨S²⟩ is 4.76, against 3.75 for a pure quartet), which makes B2GP-PLYP-D3(BJ) less sure.", "ωB97M-V": 1.41, "PBE0-D3(BJ)": 1.64, "r²SCAN-D4": 1.76, "B2GP-PLYP-D3(BJ)": 1.23}, {"member": "Ru(PF3)2", "note": "The methods disagree on the spin of Ru(PF3)2: the singlet is lower in r²SCAN-D4 and B2GP-PLYP-D3(BJ), by up to 0.31 eV. The relaxed Ru(PF3)2 is taken as the triplet in every method.", "ωB97M-V": 1.9, "PBE0-D3(BJ)": 1.91, "r²SCAN-D4": 1.96, "B2GP-PLYP-D3(BJ)": 2.2}, {"member": "Co(PF3)2", "note": "The methods disagree on the spin of Co(PF3)2⁻: the triplet is lower in B2GP-PLYP-D3(BJ), by up to 0.95 eV. The relaxed Co(PF3)2⁻ is taken as the singlet in every method. In B2GP-PLYP-D3(BJ) the adiabatic affinity is above the vertical detachment energy, by up to 0.30 eV in electronic energy, which a method's own lowest structures and states couldn't give. These are single points on ωB97X-D3(BJ)'s, so at least one of the two values is poor there. Its own record has more doubts.", "ωB97M-V": 1.11, "PBE0-D3(BJ)": 1.19, "r²SCAN-D4": 1.69, "B2GP-PLYP-D3(BJ)": 1.74}, {"member": "Rh(PF3)2", "ωB97M-V": 2.42, "PBE0-D3(BJ)": 2.43, "r²SCAN-D4": 2.53, "B2GP-PLYP-D3(BJ)": 2.85}, {"member": "Ir(PF3)2", "ωB97M-V": 2.67, "PBE0-D3(BJ)": 2.7, "r²SCAN-D4": 2.73, "B2GP-PLYP-D3(BJ)": 2.97}, {"member": "Ni(PF3)2", "note": "The double hybrid lies 1.20 eV outside the other functionals' range for this value. Either side may be wrong, as where one determinant describes a species badly. In B2GP-PLYP-D3(BJ) the vertical affinity is above the adiabatic one, by up to 1.22 eV in electronic energy, which a method's own lowest structures and states couldn't give. These are single points on ωB97X-D3(BJ)'s, so at least one of the two values is poor there. Its own record has more doubts.", "ωB97M-V": 0.83, "PBE0-D3(BJ)": 0.97, "r²SCAN-D4": 1.18, "B2GP-PLYP-D3(BJ)": -0.36}, {"member": "Pd(PF3)2", "ωB97M-V": 0.68, "PBE0-D3(BJ)": 0.83, "r²SCAN-D4": 0.97, "B2GP-PLYP-D3(BJ)": 0.78}, {"member": "Pt(PF3)2", "ωB97M-V": 1.05, "PBE0-D3(BJ)": 1.13, "r²SCAN-D4": 1.24, "B2GP-PLYP-D3(BJ)": 1.08}], "agreement": {"margin": 0.05, "all methods": {"on_each_member's_sign": {"agree": 10, "disagree": 1}, "on_each_pair's_order": {"agree": 50, "disagree": 4, "too_close_to_tell": 1}}, "PBE0-D3(BJ) against ωB97M-V": {"on_each_member's_sign": {"agree": 11, "disagree": 0}, "on_each_pair's_order": {"agree": 55, "disagree": 0}, "mean_difference": 0.103, "mean_absolute_difference_as_percent_of_the_mean_size": 6.6, "mean_absolute_difference_in_changes_between_members_as_percent_of_their_mean_size": 10.8}, "r²SCAN-D4 against ωB97M-V": {"on_each_member's_sign": {"agree": 11, "disagree": 0}, "on_each_pair's_order": {"agree": 54, "disagree": 0, "too_close_to_tell": 1}, "mean_difference": 0.243, "mean_absolute_difference_as_percent_of_the_mean_size": 15.7, "mean_absolute_difference_in_changes_between_members_as_percent_of_their_mean_size": 23.4}, "B2GP-PLYP-D3(BJ) against ωB97M-V": {"on_each_member's_sign": {"agree": 10, "disagree": 1}, "on_each_pair's_order": {"agree": 50, "disagree": 4, "too_close_to_tell": 1}, "mean_difference": 0.0845, "mean_absolute_difference_as_percent_of_the_mean_size": 21.6, "mean_absolute_difference_in_changes_between_members_as_percent_of_their_mean_size": 61.6}}}, {"quantity": "the peak of the total cross section for ionisation by electrons, in Å²", "methods_and_checks": ["The binary-encounter-Bethe (BEB) model, on PySCF's Hartree–Fock orbitals with its threshold moved to DFT's ionisation energy, or on G₀W₀'s levels from ωB97X-D3(BJ). Both have core potentials beyond Ne. On 1 measured peak cross section of a transition metal's compound, BEB on Hartree–Fock's levels is off by 0.30 Å² (2.0%), but that is too few to judge."], "members": [{"member": "Cr(PF3)2", "note": "In the reference determinant of B2GP-PLYP-D3(BJ), Cr(PF3)2 is a mixture of spins (⟨S²⟩ is 6.56, against 6.00 for a pure quintet), which makes B2GP-PLYP-D3(BJ) less sure.", "BEB on Hartree–Fock's levels": 13.9, "BEB on G₀W₀'s levels": 17.4}, {"member": "Mo(PF3)2", "note": "The singlet of Mo(PF3)2 lies too close to its triplet to be sure of its spin.", "BEB on Hartree–Fock's levels": 15.9, "BEB on G₀W₀'s levels": 19.3}, {"member": "W(PF3)2", "BEB on Hartree–Fock's levels": 16.0, "BEB on G₀W₀'s levels": 19.3}, {"member": "Fe(PF3)2", "note": "Hartree–Fock's electronic state is only partly like DFT's, so the sum on its levels is rougher than usual. In the reference determinant of B2GP-PLYP-D3(BJ), Fe(PF3)2 is a mixture of spins (⟨S²⟩ is 2.62, against 2.00 for a pure triplet), which makes B2GP-PLYP-D3(BJ) less sure.", "BEB on Hartree–Fock's levels": 13.4, "BEB on G₀W₀'s levels": 17.2}, {"member": "Ru(PF3)2", "note": "The methods disagree on the spin of Ru(PF3)2: the singlet is lower in r²SCAN-D4 and B2GP-PLYP-D3(BJ), by up to 0.31 eV. The relaxed Ru(PF3)2 is taken as the triplet in every method.", "BEB on Hartree–Fock's levels": 15.4, "BEB on G₀W₀'s levels": 18.7}, {"member": "Co(PF3)2", "note": "In the reference determinant of B2GP-PLYP-D3(BJ), Co(PF3)2 is a mixture of spins (⟨S²⟩ is 1.59, against 0.75 for a pure doublet), which makes B2GP-PLYP-D3(BJ) less sure. In B2GP-PLYP-D3(BJ), Co(PF3)2 slid away from the electronic state that it started in.", "BEB on Hartree–Fock's levels": 13.5, "BEB on G₀W₀'s levels": 16.9}, {"member": "Rh(PF3)2", "BEB on Hartree–Fock's levels": 15.3, "BEB on G₀W₀'s levels": 18.8}, {"member": "Ir(PF3)2", "BEB on Hartree–Fock's levels": 15.8, "BEB on G₀W₀'s levels": 19.1}, {"member": "Ni(PF3)2", "BEB on Hartree–Fock's levels": 13.8, "BEB on G₀W₀'s levels": 16.7}, {"member": "Pd(PF3)2", "BEB on Hartree–Fock's levels": 15.2, "BEB on G₀W₀'s levels": 18.4}, {"member": "Pt(PF3)2", "BEB on Hartree–Fock's levels": 15.8, "BEB on G₀W₀'s levels": 19.0}], "agreement": {"BEB on G₀W₀'s levels against BEB on Hartree–Fock's levels": {"on_each_member's_sign": {"agree": 11, "disagree": 0}, "on_each_pair's_order": {"agree": 49, "disagree": 4, "too_close_to_tell": 2}, "mean_difference": 3.35, "mean_absolute_difference_as_percent_of_the_mean_size": 22.4, "mean_absolute_difference_in_changes_between_members_as_percent_of_their_mean_size": 21.2}}}, {"quantity": "the mean static electronic polarisability, in Å³", "methods_and_checks": ["ωB97M-V without its VV10 term, in PySCF, with all electrons in x2c-TZVPPall and diffuse functions. The polarisability is the electronic part alone, from the dipole in small static fields. The check that follows covers only the members that are marked as within it. On 16 measured polarisabilities (of hydrides, halides, three metallocenes and OsO4), ωB97M-V is off by a mean of 0.31 Å³ (3.6%), which passes the limit of 6% that was set beforehand, as do its trends."], "members": [{"member": "Cr(PF3)2", "note": "In the reference determinant of B2GP-PLYP-D3(BJ), Cr(PF3)2 is a mixture of spins (⟨S²⟩ is 6.56, against 6.00 for a pure quintet), which makes B2GP-PLYP-D3(BJ) less sure.", "ωB97M-V": 15.2}, {"member": "Mo(PF3)2", "note": "The singlet of Mo(PF3)2 lies too close to its triplet to be sure of its spin.", "ωB97M-V": 14.5}, {"member": "W(PF3)2", "ωB97M-V": 15.9}, {"member": "Fe(PF3)2", "note": "In the reference determinant of B2GP-PLYP-D3(BJ), Fe(PF3)2 is a mixture of spins (⟨S²⟩ is 2.62, against 2.00 for a pure triplet), which makes B2GP-PLYP-D3(BJ) less sure.", "ωB97M-V": 12.0}, {"member": "Ru(PF3)2", "note": "The methods disagree on the spin of Ru(PF3)2: the singlet is lower in r²SCAN-D4 and B2GP-PLYP-D3(BJ), by up to 0.31 eV. The relaxed Ru(PF3)2 is taken as the triplet in every method.", "ωB97M-V": 12.7}, {"member": "Co(PF3)2", "note": "In the reference determinant of B2GP-PLYP-D3(BJ), Co(PF3)2 is a mixture of spins (⟨S²⟩ is 1.59, against 0.75 for a pure doublet), which makes B2GP-PLYP-D3(BJ) less sure. In B2GP-PLYP-D3(BJ), Co(PF3)2 slid away from the electronic state that it started in.", "ωB97M-V": 13.1}, {"member": "Rh(PF3)2", "ωB97M-V": 12.5}, {"member": "Ir(PF3)2", "ωB97M-V": 13.2}, {"member": "Ni(PF3)2", "ωB97M-V": 11.7}, {"member": "Pd(PF3)2", "ωB97M-V": 12.2}, {"member": "Pt(PF3)2", "ωB97M-V": 12.8}]}]}